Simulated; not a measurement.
{"material": "bilayer SbPO₄", "family": "bilayers of layered halides, oxides and other crystals", "design": {"layer": "SbPO4"}, "joint": "bilayer SbPO₄", "method": "Two layers in vacuum, at 0 K, with their atoms and lattice relaxed in r²SCAN+rVV10 (PAW, 500 eV, and 700 eV for the lattice). They are also pressed up to 1.2 Å closer and relaxed again, and the lower minimum is kept. Stiffnesses are those between the layers' centres of mass, with each plane of atoms free to move as a whole, and that for shear is the mean of two directions. The parted layers keep the joint's lattice. Where a crystal has two unlike gaps that alternate, only one is calculated. Band gaps are found on a k-mesh, where any spin–orbit shift is r²SCAN's, and any shift to HSE06 is interpolated from a mesh that may be coarser. Energies and forces have no spin–orbit coupling or dipole correction. No other stacking, magnetic order or charge-density wave is sought.", "check_against_measurements": {"summary": "The gap was compared with those of 43 bulk crystals (Crystallography Open Database), 36 of them with halogens outermost. On the 40 that gave a value it was 0.02 Å too wide on average, and 0.11 Å off in a change between two of them, against 1.0 Å for predicting none. Only three had gaps under 2 Å, which came out about 0.16 Å too narrow, and without them the error is 0.09 Å against 0.46. All but one had at most 8 atoms in a layer's cell, as only half of the list does. The comparison leaves out hydroxides, which are unchecked, and five layers with pnictogens outermost that had been compared earlier, one of which was 1.1 Å wider than its bulk crystal. The stiffnesses were compared with 13 crystals' each, nearly all from a bulk crystal's elastic constants or vibrations, which needn't be a bilayer's. A change in the shear stiffness was off by a factor of 2.3, against 2.7 for predicting none, and one in the normal stiffness by a factor of 2.6, which is no better than predicting none. Without that same pnictogen the factors are 1.5 and 1.9. The work of separation is unchecked.", "properties": {"gap between the layers": {"bar": "met", "least_change_taken_as_resolved": "0.35 Å"}}, "failed": {"normal stiffness": "an error in a change of 0.96 in the logarithm, against a bar of 0.25 and 0.88 for predicting no change"}}, "start": "The layers began as they lie in a library's structure of the crystal, in space group 11, which a learned potential had relaxed. Their gap began at 1.89 Å. Once relaxed, they were pressed 1.2 Å closer and relaxed again, which led to the same energy, within 0.002 J/m².", "spins": "The calculation has no spin polarisation.", "k_mesh": [11, 8], "values": {"normal_stiffness_GPa_per_nm": 115.5, "breathing_mode_per_cm": 53.6, "breathing_mode_share_of_rigid_motion": 0.98, "shear_stiffness_GPa_per_nm": 47.2, "shear_modes_per_cm": [32.1, 36.3], "gap_between_outermost_nuclei_angstrom": 1.88, "nearest_atoms": "O–O", "nearest_distance_angstrom": 2.98, "work_of_separation_J_per_m2": 0.471, "rigid_pull_angstrom_and_J_per_m2": [[-0.36, 0.1327], [-0.18, 0.0266], [0.0, 0.0], [0.18, 0.0173], [0.36, 0.0567], [0.54, 0.1052], [0.72, 0.1553], [0.9, 0.2033], [1.08, 0.2471]], "one_layer_as_it_lies_in_the_joint": {"method": "HSE06 plus r²SCAN's spin–orbit shift", "band_gap_eV": 5.65}, "bilayer": {"method": "HSE06 plus r²SCAN's spin–orbit shift", "band_gap_eV": 5.45}}, "structure_before_relaxing": {"lattice_angstrom": [[4.8163, 0.0, 0.0], [0.0, 6.9115, 0.0], [0.0, 0.0, 22.68]], "symbols": ["Sb", "O", "O", "O", "O", "P", "P", "O", "O", "O", "O", "Sb", "Sb", "O", "O", "O", "O", "P", "P", "O", "O", "O", "O", "Sb"], "positions_angstrom": [[1.343, 1.728, 10.395], [1.265, 6.417, 10.183], [1.265, 3.95, 10.183], [2.113, 1.728, 8.466], [4.289, 1.728, 9.615], [1.672, 5.184, 9.362], [3.653, 1.728, 8.174], [3.212, 5.184, 9.07], [1.036, 5.184, 7.921], [4.06, 2.962, 7.353], [4.06, 0.494, 7.353], [3.982, 5.184, 7.141], [1.852, 1.728, 15.539], [1.774, 6.417, 15.327], [1.774, 3.95, 15.327], [2.622, 1.728, 13.61], [4.798, 1.728, 14.759], [2.181, 5.184, 14.506], [4.162, 1.728, 13.318], [3.721, 5.184, 14.214], [1.545, 5.184, 13.065], [4.569, 2.962, 12.497], [4.569, 0.494, 12.497], [4.491, 5.184, 12.285]], "layer": [0, 0, 0, 0, 0, 0, 0, 0, 0, 0, 0, 0, 1, 1, 1, 1, 1, 1, 1, 1, 1, 1, 1, 1]}, "structure": {"lattice_angstrom": [[4.7646, 0.0, 0.0], [0.0, 6.7237, 0.0], [0.0, 0.0, 22.68]], "symbols": ["Sb", "O", "O", "O", "O", "P", "P", "O", "O", "O", "O", "Sb", "Sb", "O", "O", "O", "O", "P", "P", "O", "O", "O", "O", "Sb"], "positions_angstrom": [[1.435, 1.681, 10.4], [1.261, 6.259, 10.143], [1.261, 3.826, 10.143], [2.19, 1.681, 8.52], [4.351, 1.681, 9.651], [1.669, 5.043, 9.339], [3.718, 1.681, 8.219], [3.204, 5.043, 9.06], [1.066, 5.043, 7.897], [4.101, 2.922, 7.432], [4.101, 0.44, 7.432], [3.958, 5.043, 7.203], [1.813, 1.681, 15.477], [1.67, 6.284, 15.248], [1.67, 3.802, 15.248], [2.568, 1.681, 13.62], [4.705, 1.681, 14.783], [2.054, 5.043, 14.461], [4.102, 1.681, 13.341], [3.582, 5.043, 14.16], [1.421, 5.043, 13.029], [4.511, 2.897, 12.537], [4.511, 0.464, 12.537], [4.336, 5.043, 12.28]], "layer": [0, 0, 0, 0, 0, 0, 0, 0, 0, 0, 0, 0, 1, 1, 1, 1, 1, 1, 1, 1, 1, 1, 1, 1]}, "run_times": ["r²SCAN+rVV10 relaxation of the lattice in the DFT code, 2 runs (24 atoms): 236 to 365 s each on 16 vCPUs (AMD EPYC).", "r²SCAN+rVV10 relaxation, 3 runs (12 to 24 atoms): 14 to 137 s each on 16 vCPUs (AMD EPYC, Intel Xeon).", "r²SCAN+rVV10 single points, 19 runs (24 atoms): 49 to 842 s each on 16 vCPUs (AMD EPYC, Intel Xeon).", "r²SCAN+rVV10 band edges, 4 runs (12 to 24 atoms): 6 to 17 s each on 16 vCPUs (AMD EPYC).", "r²SCAN spin–orbit band edges (12 atoms): 85 s on 16 vCPUs (AMD EPYC).", "HSE06 band edges, 2 runs (12 to 24 atoms): 72 to 182 s each on 16 vCPUs (AMD EPYC).", "r²SCAN spin–orbit band edges (24 atoms): 113 s on 60 vCPUs (AMD EPYC)."]}